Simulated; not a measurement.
{"formula": "BaPb5S6", "space_group": "C2/m", "property": "effective masses", "method": {"name": "r²SCAN+rVV10 without spin–orbit coupling or phonons, as the bare bands' conductivity masses, averaged over each edge's carriers at 300 K", "program": "The DFT code and BoltzTraP2 26.3.1", "known_error": "Without spin–orbit coupling, masses in compounds of Tl, Pb, Bi, Po or At can be far off, and in our tests on two lead chalcogenides were about four times the measured ones or more."}, "notes": ["A carrier's mass is the harmonic mean over directions.", "The distance to the next band is the least at one k-point, among the states within 0.1 eV of the edge.", "Spin–orbit coupling on its heavy atoms can change the masses markedly.", "Coordinates of k are in the reciprocal axes of the conventional cell.", "The remaining notes are on the crystal's structure and ground state.", "Without spin–orbit coupling, the gap in r²SCAN+rVV10 of a compound of Pb, Bi or Po can be far wider than the real one, as it is in PbTe and Bi₂Te₃.", "With spin–orbit coupling a gap in r²SCAN+rVV10 is usually too narrow, so it needn't be nearer the real one than the gap without."], "values": {"electron_mass_mₑ": 0.25, "electron_masses_by_direction_mₑ": {"at 14° from c": 0.2, "along b": 0.26, "at 14° from the normal to the bc plane": 0.34}, "electron_density_of_states_mass_mₑ": 0.25, "effective_density_of_conduction_states_at_300_K_per_cm3": 3.2e+18, "conduction_bottom_at": "zone-boundary point k = (0, 1, 0)", "distance_to_the_next_conduction_band_eV": 0.67, "hole_mass_mₑ": 0.4, "hole_masses_by_direction_mₑ": {"at 6° from c": 0.32, "at 6° from the normal to the bc plane": 0.4, "along b": 0.52}, "hole_density_of_states_mass_mₑ": 0.58, "effective_density_of_valence_states_at_300_K_per_cm3": 1.1e+19, "valence_top_at": "zone-boundary point k = (0, 1, 0)", "distance_to_the_next_valence_band_eV": 0.33}, "structure": {"cell": {"a": 7.395, "b": 12.752, "c": 7.359, "beta": 109.4}, "sites": [["Ba", "2a", 0, 0, 0], ["Pb", "2d", 0, 0.5, 0.5], ["Pb", "4g", 0, 0.3356, 0], ["Pb", "4h", 0, 0.1687, 0.5], ["S", "4i", 0.2624, 0, 0.7511], ["S", "8j", 0.242, 0.3285, 0.7433]], "relaxed_in": "r²SCAN+rVV10", "starting_structure": "a calculated one from the Alexandria database"}, "ground_state": {"method": "r²SCAN+rVV10", "program": "dft", "energy_above_hull_meV_per_atom": 6, "magnetic_order": "none"}, "run_times": {"this_property": ["r²SCAN+rVV10 single point with band energies, 6 runs (12 atoms, 3×3×3 k-mesh): from 10 s (bands at 259 k-points) to 18 s (bands at 320 k-points) on 16 vCPUs, summing to 90 s.", "BoltzTraP2, band interpolation and Boltzmann transport (12 atoms, 4 bands, 669 irreducible k-points): 26 s on 4 vCPUs (AMD EPYC).", "Together these used 26 vCPU-minutes."]}}